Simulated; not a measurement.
{"material": "amorphous SiO₂/largely crystalline HfO₂ with an oxide layer of 75% Ce and 25% Al", "family": "dipole layers between amorphous silica and largely crystalline hafnia", "design": {"dopant": "Al", "codopant": "Ce", "share": 75}, "added_cations_1e14_per_cm2": {"Al": 1.81, "Ce": 5.44}, "method": "Learned potentials made this structure. NEP89 quenched the two films, and PET-MAD relaxed them, and then, with every mass set to 25 u, melted the middle of the stack at 5000 K, held it at 3200 K for 4.5 ps, cooled it to 1400 K in 9 ps and then to 100 K, and relaxed it. r²SCAN at 500 eV (PAW, Γ point, dipole correction) then relaxed it for up to 12 steps, towards 0.12 eV/Å. Atoms tagged 0 stayed where the potentials put them, and those tagged 2 moved as one body. The undoped stacks' and crystalline oxides' values were calculated beforehand in the DFT code, with the same PAW files. A threshold shift is the vacuum step of a blank, which is the same stack with a layer of HfO₂, less this stack's.", "check_against_measurements": "This method missed its check: for six elements, differences between mean shifts were 0.32 V off, where 0.25 was allowed and predicting no change gives 0.44. That supports a large change's direction, and not its size. The other quantities are unchecked. Measured with Al alone, in other stacks: +40 mV for each 10¹⁴/cm² (Suarez-Segovia et al., IEEE Electron Device Letters), and +0.12 V for 0.56 nm of its oxide (Zheng et al., IEEE Transactions on Electron Devices, 2022). No measured shift was compared for Ce.", "limits": "There is no silicon channel, gate metal or fixed charge, and the layer was put at the interface by hand. The potentials have no explicit long-range electrostatics. PET-MAD's energies favour large dipoles more than r²SCAN's do, so it probably exaggerates differences between layers. The slab's free faces can set its gap. The melt's height is fixed by an assumed volume for each oxide, which the added thickness mostly repeats.", "note": "This is one small glass. Its step scatters from glass to glass by 0.6 to 1.2 V, depending on the layer, so only the mean of many is a prediction. A state's shares are as the DFT code divides it among the atoms, and another division would give other shares.", "zero_of_the_shifts": "The blank only adds HfO₂ to HfO₂, which should shift nothing, yet its vacuum step lies 0.26 ± 0.05 V from that of the stack with no layer, for an unknown cause. So the zero of these shifts is unsure by about that much, and those from the blank were mostly more negative than the measured ones.", "threshold_shift_of_all_cells_V": {"mean": -0.369, "standard_error": 0.062, "cells": 121, "mean_from_the_stack_with_no_layer": -0.102}, "r2SCAN": {"vacuum_step_hafnia_less_silica_eV": -1.164, "slab_gap_eV": 0.565, "highest_filled_state_shares": {"Si": 0.0, "O": 0.93, "Hf": 0.04, "Ce": 0.03, "Al": 0.01}, "lowest_empty_state_shares": {"Si": 0.0, "O": 0.03, "Hf": 0.0, "Ce": 0.97, "Al": 0.0}, "threshold_shift_V": -0.316, "largest_force_left_eV_per_angstrom": 0.079, "dopants": {"Al": {"effective_coordination_number": 3.98, "oxygen_bond_angstrom": 1.759, "share_of_its_oxygens_on_Si": 0.38, "share_of_its_oxygens_on_Hf": 0.38}, "Ce": {"effective_coordination_number": 4.74, "oxygen_bond_angstrom": 2.24, "share_of_its_oxygens_on_Si": 0.61, "share_of_its_oxygens_on_Hf": 0.43}}, "Si_O_Si_bridges": 37, "oxygens_on_one_Si": 22, "O_O_bonds": 0}, "structure_from_the_learned_potentials": {"cell_angstrom": [10.5, 10.5, 29.0], "elements": "Si O Si O O O O O O Si O O Si O O O Si O O O Si O O O Si O O O O O Si O Si Si Si Si Si Si O O O O O Si Si O O O Si O O Si O Si Si O O Si O Si O O O O Si O O O O O Si O O Hf O O O O O O O O Hf Hf O Hf O O Hf O O O O O O O O O Hf Hf Hf Hf Hf Hf Hf O Hf O O O O O Hf Hf Hf Hf O O O Hf O O O Hf O O O Hf O O O O O Hf Hf O O O O Hf O Hf O O Ce O Ce Al O O O O Al Ce O O O O O O O O Ce Ce Ce O O", "tags": "00101001100001000111111100000101000011100011011011010110011001000110111021122122111211212121211222121211122111121121221122221122221212211212122111111111111111111111111", "positions_angstrom": [[4.132, 8.754, 5.856], [2.688, 8.373, 5.154], [1.056, 1.166, 12.05], [7.721, 10.191, 6.217], [8.283, 9.308, 11.959], [3.812, 10.216, 6.463], [1.936, 1.716, 5.974], [4.172, 2.739, 10.166], [5.459, 8.598, 11.32], [5.612, 3.394, 6.567], [0.353, 2.418, 8.064], [10.269, 0.332, 6.57], [8.254, 7.881, 8.391], [6.168, 5.052, 13.328], [8.756, 3.938, 7.826], [3.432, 5.638, 8.274], [9.342, 2.672, 8.657], [7.862, 1.22, 13.719], [2.854, 8.819, 11.772], [8.381, 3.552, 15.13], [4.018, 8.97, 10.652], [6.054, 4.655, 10.438], [8.24, 3.806, 12.326], [1.555, 6.417, 10.08], [0.407, 1.832, 6.525], [3.043, 1.366, 8.243], [9.001, 9.326, 8.374], [4.945, 4.82, 6.144], [0.233, 7.231, 5.475], [0.177, 2.528, 12.374], [9.237, 6.753, 5.914], [3.622, 7.953, 9.47], [8.638, 3.799, 6.199], [2.546, 6.866, 8.899], [3.883, 5.871, 6.719], [1.753, 7.31, 6.001], [0.754, 6.365, 11.507], [8.956, 7.023, 16.538], [1.988, 1.463, 10.741], [9.83, 2.774, 5.698], [2.514, 5.866, 5.824], [5.71, 3.415, 8.172], [9.381, 2.922, 10.198], [5.168, 5.076, 14.644], [7.04, 8.724, 5.998], [6.616, 1.936, 10.382], [5.851, 5.631, 15.988], [8.46, 1.379, 8.179], [5.709, 3.172, 9.8], [5.679, 6.632, 18.713], [4.424, 7.41, 6.744], [9.881, 9.165, 12.3], [5.634, 8.903, 5.193], [6.532, 8.096, 15.044], [9.67, 3.57, 11.642], [9.16, 6.843, 7.537], [8.917, 5.226, 5.486], [3.314, 1.415, 9.842], [7.862, 7.228, 9.822], [3.354, 1.25, 6.675], [6.888, 8.104, 7.519], [10.38, 7.714, 11.683], [7.098, 3.296, 5.902], [4.581, 2.198, 6.163], [8.854, 0.055, 7.329], [1.747, 6.128, 12.79], [7.965, 7.343, 15.294], [1.863, 7.658, 7.621], [10.319, 9.207, 13.858], [5.178, 3.426, 14.846], [7.514, 0.415, 15.114], [8.114, 7.74, 5.251], [9.348, 1.674, 23.792], [7.053, 3.128, 13.812], [5.316, 1.641, 19.615], [6.539, 1.672, 23.842], [9.349, 5.176, 23.79], [8.392, 8.671, 20.172], [1.609, 3.423, 22.03], [4.104, 8.673, 23.793], [5.413, 8.74, 20.058], [5.56, 7.448, 13.938], [4.125, 10.413, 19.806], [0.143, 10.421, 23.419], [8.444, 2.894, 17.872], [6.72, 1.853, 18.103], [4.099, 1.679, 23.788], [9.399, 5.534, 16.934], [7.976, 1.674, 22.319], [3.22, 5.155, 20.229], [4.14, 6.922, 21.833], [0.084, 1.651, 19.836], [9.354, 8.675, 23.793], [1.023, 4.745, 15.414], [2.359, 0.129, 16.963], [4.096, 5.177, 23.794], [6.538, 5.172, 23.843], [4.134, 3.43, 21.833], [9.929, 3.635, 16.334], [5.393, 6.923, 23.419], [3.716, 9.247, 16.603], [2.727, 5.174, 22.317], [9.414, 3.299, 19.628], [9.297, 6.876, 19.656], [6.525, 8.673, 18.436], [6.859, 3.424, 22.03], [0.146, 6.923, 23.414], [8.791, 10.436, 15.942], [8.061, 1.77, 20.144], [4.044, 9.869, 14.68], [2.807, 1.534, 20.14], [9.385, 3.422, 21.836], [3.93, 7.037, 19.683], [3.956, 3.272, 19.435], [7.976, 5.174, 22.319], [9.224, 0.064, 19.628], [9.388, 10.422, 21.835], [1.289, 5.174, 23.84], [10.371, 7.801, 16.418], [1.32, 1.639, 18.141], [1.288, 1.672, 23.846], [6.545, 8.675, 23.844], [6.862, 10.422, 22.027], [5.388, 3.424, 23.417], [0.073, 10.458, 11.583], [3.016, 2.631, 17.861], [6.864, 6.925, 22.032], [5.396, 10.422, 23.417], [1.612, 10.424, 22.031], [4.138, 10.42, 21.836], [6.556, 1.31, 16.098], [9.388, 6.925, 21.833], [0.416, 3.656, 18.271], [2.731, 8.675, 22.319], [2.725, 1.674, 22.32], [0.409, 1.841, 16.322], [2.882, 8.774, 20.266], [1.615, 6.925, 22.025], [7.559, 10.455, 18.423], [0.139, 3.422, 23.419], [0.044, 10.257, 18.187], [7.98, 8.674, 22.32], [1.295, 8.672, 23.842], [4.953, 10.132, 17.974], [1.656, 6.262, 17.177], [5.661, 3.729, 18.293], [6.766, 6.351, 11.426], [2.112, 4.844, 14.018], [8.233, 7.52, 17.938], [3.514, 5.331, 17.733], [5.795, 8.348, 16.483], [3.141, 7.841, 17.954], [5.295, 5.315, 17.579], [3.66, 1.683, 14.317], [5.412, 1.536, 12.94], [10.311, 5.051, 11.457], [8.493, 5.129, 20.113], [2.692, 3.273, 13.572], [3.653, 5.653, 14.451], [2.371, 8.003, 15.505], [0.6, 6.696, 19.043], [4.181, 0.051, 10.224], [3.368, 7.983, 13.628], [6.652, 0.235, 11.825], [0.302, 9.932, 15.832], [1.911, 0.733, 13.356], [6.819, 9.596, 14.444]]}, "structure_after_r2SCAN": {"cell_angstrom": [10.5, 10.5, 29.0], "elements": "Si O Si O O O O O O Si O O Si O O O Si O O O Si O O O Si O O O O O Si O Si Si Si Si Si Si O O O O O Si Si O O O Si O O Si O Si Si O O Si O Si O O O O Si O O O O O Si O O Hf O O O O O O O O Hf Hf O Hf O O Hf O O O O O O O O O Hf Hf Hf Hf Hf Hf Hf O Hf O O O O O Hf Hf Hf Hf O O O Hf O O O Hf O O O Hf O O O O O Hf Hf O O O O Hf O Hf O O Ce O Ce Al O O O O Al Ce O O O O O O O O Ce Ce Ce O O", "tags": "00101001100001000111111100000101000011100011011011010110011001000110111021122122111211212121211222121211122111121121221122221122221212211212122111111111111111111111111", "positions_angstrom": [[4.132, 8.754, 5.856], [2.688, 8.373, 5.154], [1.02, 1.337, 12.042], [7.721, 10.191, 6.217], [8.266, 9.458, 11.809], [3.812, 10.216, 6.463], [1.936, 1.716, 5.974], [4.176, 2.823, 10.162], [5.356, 8.569, 11.281], [5.612, 3.394, 6.567], [0.353, 2.418, 8.064], [10.269, 0.332, 6.57], [8.254, 7.881, 8.391], [6.123, 5.166, 13.188], [8.756, 3.938, 7.826], [3.432, 5.638, 8.274], [9.342, 2.672, 8.657], [8.024, 1.455, 13.478], [2.797, 9.037, 11.657], [8.508, 3.86, 14.912], [3.984, 9.061, 10.554], [5.994, 4.798, 10.389], [8.155, 3.977, 12.214], [1.524, 6.421, 10.032], [0.407, 1.832, 6.525], [3.043, 1.366, 8.243], [9.001, 9.326, 8.374], [4.945, 4.82, 6.144], [0.233, 7.231, 5.475], [0.161, 2.716, 12.347], [9.237, 6.753, 5.914], [3.601, 7.993, 9.426], [8.638, 3.799, 6.199], [2.546, 6.866, 8.899], [3.883, 5.871, 6.719], [1.753, 7.31, 6.001], [0.722, 6.511, 11.441], [9.168, 7.4, 16.311], [2.061, 1.558, 10.803], [9.83, 2.774, 5.698], [2.514, 5.866, 5.824], [5.71, 3.415, 8.172], [9.398, 3.004, 10.184], [5.209, 5.283, 14.56], [7.04, 8.724, 5.998], [6.636, 2.095, 10.401], [6.018, 5.96, 15.76], [8.46, 1.379, 8.179], [5.695, 3.283, 9.79], [5.871, 7.06, 18.49], [4.424, 7.41, 6.744], [9.872, 9.329, 12.138], [5.634, 8.903, 5.193], [6.71, 8.359, 14.83], [9.619, 3.724, 11.604], [9.16, 6.843, 7.537], [8.917, 5.226, 5.486], [3.335, 1.492, 9.829], [7.865, 7.253, 9.836], [3.354, 1.25, 6.675], [6.888, 8.104, 7.519], [10.379, 7.889, 11.508], [7.098, 3.296, 5.902], [4.581, 2.198, 6.163], [8.854, 0.055, 7.329], [1.778, 6.353, 12.673], [8.159, 7.652, 15.062], [1.863, 7.658, 7.621], [10.293, 9.36, 13.687], [5.186, 3.672, 14.862], [7.713, 0.688, 14.907], [8.114, 7.74, 5.251], [9.538, 2.129, 23.53], [7.055, 3.281, 13.792], [5.504, 2.061, 19.354], [6.729, 2.126, 23.58], [9.539, 5.631, 23.528], [8.565, 9.121, 19.903], [1.799, 3.878, 21.769], [4.294, 9.127, 23.531], [5.622, 9.195, 19.817], [5.814, 7.672, 13.683], [4.321, 10.862, 19.558], [0.333, 10.876, 23.157], [8.641, 3.33, 17.634], [6.938, 2.283, 17.905], [4.289, 2.134, 23.526], [9.551, 5.899, 16.719], [8.166, 2.128, 22.057], [3.403, 5.611, 19.938], [4.33, 7.377, 21.572], [0.268, 2.089, 19.583], [9.545, 9.129, 23.531], [1.151, 5.069, 15.243], [2.596, 0.547, 16.513], [4.286, 5.631, 23.532], [6.728, 5.627, 23.582], [4.324, 3.884, 21.571], [10.047, 3.995, 16.102], [5.583, 7.378, 23.157], [3.893, 9.547, 16.371], [2.918, 5.629, 22.055], [9.625, 3.75, 19.384], [9.462, 7.307, 19.425], [6.726, 9.102, 18.196], [7.049, 3.878, 21.768], [0.336, 7.378, 23.153], [8.963, 10.702, 15.748], [8.246, 2.221, 19.859], [4.188, 10.096, 14.4], [2.992, 1.98, 19.868], [9.575, 3.877, 21.574], [4.142, 7.502, 19.474], [4.128, 3.707, 19.144], [8.166, 5.628, 22.057], [9.436, 0.495, 19.365], [9.578, 10.876, 21.573], [1.479, 5.628, 23.578], [10.591, 8.153, 16.195], [1.496, 2.042, 17.879], [1.479, 2.127, 23.584], [6.735, 9.129, 23.583], [7.052, 10.877, 21.765], [5.578, 3.878, 23.155], [0.05, 10.658, 11.473], [3.228, 2.983, 17.566], [7.054, 7.379, 21.77], [5.586, 10.876, 23.155], [1.802, 10.878, 21.769], [4.329, 10.875, 21.574], [6.81, 1.726, 15.797], [9.579, 7.379, 21.571], [0.634, 4.058, 18.011], [2.921, 9.129, 22.057], [2.915, 2.128, 22.058], [0.546, 2.212, 16.08], [3.072, 9.237, 19.992], [1.805, 7.38, 21.763], [7.753, 10.886, 18.16], [0.329, 3.877, 23.157], [0.296, 10.672, 17.957], [8.171, 9.128, 22.058], [1.486, 9.126, 23.58], [5.113, 10.498, 17.7], [1.824, 6.563, 16.995], [5.883, 4.154, 18.09], [6.727, 6.456, 11.437], [2.205, 5.089, 13.855], [8.426, 7.945, 17.681], [3.735, 5.64, 17.436], [5.947, 8.651, 16.244], [3.292, 8.183, 17.726], [5.511, 5.729, 17.384], [3.639, 1.921, 14.316], [5.478, 1.768, 12.988], [10.242, 5.223, 11.472], [8.665, 5.564, 19.853], [2.754, 3.497, 13.426], [3.737, 5.91, 14.294], [2.558, 8.277, 15.294], [0.751, 7.052, 18.832], [4.254, 0.139, 10.172], [3.533, 8.191, 13.438], [6.644, 0.405, 11.818], [0.508, 10.296, 15.512], [1.761, 0.926, 13.44], [6.949, 9.891, 14.264]]}, "run_times": ["melt and quench of 2 cells with the learned potential PET-MAD, 64 runs (167 atoms): 2,063 to 5,557 s each on 4 vCPUs (AMD EPYC, Intel Xeon).", "r²SCAN relaxation, 128 runs (167 atoms): 404 to 10,695 s each on 16 vCPUs (AMD EPYC, Intel Xeon).", "HSE06 single point, 3 runs (167 atoms): 471 to 1,102 s each on 16 vCPUs (AMD EPYC, Intel Xeon)."]}